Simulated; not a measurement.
{"formula": "Tl2BaPaCl8", "space_group": "Pmmm", "property": "magnetic ground state among collinear orders", "method": {"name": "r²SCAN+rVV10", "program": "dft", "known_error": "On compounds of Ce, Yb and the actinides in our tests, it told rightly whether a magnet has a net moment or is an antiferromagnet in 29 of 41, and gave moments to 30 of 43 that have no magnetic order. Its competing phases and elements may have used any of our builds. Put on one zero, their energies agreed within 0.13 meV per atom in nine of ten, but about one magnetic run in fifty ended in another state."}, "notes": ["The moments are spins alone, and a site's is that within a sphere whose radius is about 0.4 of its atom's shortest bond.", "The values with spin–orbit coupling rest on a further run, with no atom moved and the spins started along c. All the others leave it out.", "Few compounds of Pa have been made, so a missing competing phase is likelier than usual.", "A partly filled 5f shell has several states in r²SCAN, and a calculation can end in one that is up to 0.1 eV per atom above the lowest, with another gap and another ranking of the magnetic orders.", "The moments on protactinium are the spins alone, without the orbital moment, which opposes the spin and is usually as large or larger. The real moments on protactinium, and their order, may be quite different, or they may vanish.", "r²SCAN puts the filled 5f levels of protactinium too high and the empty ones too low, so the real gap may be much wider than r²SCAN's, as it was by 1.5 to 2 eV in our tests of three dioxides.", "With spin–orbit coupling a gap in r²SCAN+rVV10 is usually too narrow, so it needn't be nearer the real one than the gap without."], "caution": "Some of these results are doubtful; see the notes after them.", "structure": {"cell": {"a": 4.937, "b": 7.51, "c": 9.848}, "sites": [["Tl", "2q", 0, 0, 0.2484], ["Ba", "1f", 0.5, 0.5, 0], ["Pa", "1h", 0.5, 0.5, 0.5], ["Cl", "2m", 0, 0.2522, 0], ["Cl", "2n", 0, 0.2972, 0.5], ["Cl", "4v", 0.5, 0.278, 0.2814]], "relaxed_in": "r²SCAN+rVV10", "starting_structure": "a calculated one from the Alexandria database"}, "values": {"magnetic_order": "antiferromagnetic", "kind_of_order_is_decided_in_this_method": true, "net_moment_μB_per_formula_unit": 0.0, "site_moments_μB": {"Pa": [0.93, -0.93]}, "with_spin_orbit": {"sizes_of_spin_moments_μB": {"Pa": 0.86}}, "without_it_on_the_same_k_points": {"sizes_of_spin_moments_μB": {"Pa": 0.93}}, "list_of_orders": [{"order": "the ground state's order (spins opposed in all of the Pa–Pa pairs at 4.94 Å, all at 7.51 Å and all at 9.84 Å)", "energy_meV_per_magnetic_atom": -2.9}, {"order": "spins opposed in all of the Pa–Pa pairs at 4.94 Å, all at 7.51 Å and none at 9.84 Å", "energy_meV_per_magnetic_atom": -2.9}, {"order": "spins opposed in all of the Pa–Pa pairs at 4.94 Å, none at 7.51 Å and all at 9.84 Å", "energy_meV_per_magnetic_atom": -2.9}, {"order": "spins opposed in all of the Pa–Pa pairs at 4.94 Å, none at 7.51 Å and none at 9.84 Å", "energy_meV_per_magnetic_atom": -2.9}, {"order": "parallel spins", "energy_meV_per_magnetic_atom": 0}]}, "ground_state": {"method": "r²SCAN+rVV10", "program": "dft", "energy_above_hull_meV_per_atom": 53}, "notes_on_the_results": {"notes": ["By their coarse meshes of k-points, the list's energies can be several meV off.", "The crystal's relaxation began in space group P2/m with 12 atoms in the primitive cell, and ended within 0.03 Å of the higher symmetry of space group Pmmm.", "The crystal's strongest bonds, judged by their lengths, formed layers before its relaxation, and now form a three-dimensional network.", "Spins are opposed in all of the Pa–Pa pairs at 4.94 Å. The spins form alternating (111) layers, 3.8 Å apart.", "This is the lowest state found from 13 collinear starts. The list's distances and energies, per Pa, are from rougher runs with fewer k-points, on the structure relaxed from parallel spins. With the two compared states relaxed and with the full k-points, this state lies 2.9 meV per Pa below parallel spins. The list leaves out further states, from 0.0 up."]}}